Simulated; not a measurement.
{"material": "amorphous SrTiO₃", "defect": "In in place of Sr", "method": "These results are calculated by density functional theory, in the hybrid HSE06 unless a key names another functional. The film is modelled by 6 periodic cells, with no surface, which were chosen from 8 for a low energy and a wide gap. First the learned potential PET-MAD-S 1.6 quenched them from the melt at about 60 K/ps, with springs to keep hot anions from pairing. r²SCAN then aged each by keeping whichever of over 100 local disturbances lowered it, and r²SCAN+rVV10 relaxed it to zero stress. Plain r²SCAN then relaxed its atoms once more. Each site is a random Sr atom of a cell. The film only relaxes about the defect, and isn't melted or annealed with it, so an impurity that was there during growth may be bonded otherwise. Our plane-wave PAW DFT code relaxed each charge at fixed volume and spin, first in r²SCAN (500 eV) from distorted starts and from the neighbouring charges' structures, and then in HSE06 (450 eV) from the best of those, at Γ. Spin–orbit coupling and zero-point motion are left out. Charged cells have Kumagai and Oba's correction, and vertical levels that of Gake et al., both in our own code, with the film's dielectric constants from perturbation theory in r²SCAN, at Γ in one to three of its cells.", "known_error": "In our tests, mostly on vacancies, H and main-group guests in oxides and nitrides, a site's thermodynamic level in HSE06 moved by 0.05 eV in VASP at the same structures (root mean square), by 0.2 in a cell four times as large, and by 0.2 with 60% more starts, which moved a mean of six sites by 0.1. Most hardly moved, and a few by 1 eV or more. Those starts moved HSE06's vertical levels by 0.4 eV, and formation energies in both HSE06 and r²SCAN by 0.2, apart from two sites in Si₃N₄. Where we compared them, HSE06's gaps of such cells lay from about 1.5 eV under measured ones (SiO₂ and AlN) to about 1 over (Nb₂O₅), so whether a level near an edge is in a real film's gap isn't settled.", "check_against_measurements": "In HSE06, eleven vertical levels in amorphous oxides were 0.9 eV from measured absorption, photoemission and detrapping energies (root mean square), which misses our bar of 0.6, though an absorption also has the attraction that these leave out. The error in a change was 1.2 eV, against 2.1 for predicting none. HSE06's thermodynamic levels in two silicate glasses failed against redox potentials in melts: under 80% of pairs were in order, and changes were worse than predicting none. A melt compensates each charge and these cells don't, and the errors follow the defect's charge, by about 1 eV for each unit.", "definitions": "A level is the Fermi level at which two relaxed charges are equal in energy, whatever barrier lies between them. A vertical level keeps the atoms of its first charge, and has no attraction between electron and hole. Each method's edges are its own highest filled and lowest empty levels of the same cell with nothing added. They can be tail states, and they and the film's own traps can lie on the miscoordinated atoms that a fast quench leaves. U is the level at which a charge gains an electron less that at which it loses one. It is given only at sites where every carrier is on or beside the defect, and the spin on the In changes in both steps with no bond between anions made or broken, so its mean needn't be the difference of the mean levels. A carrier counts as spread if under about half of it lies in a sphere of 15 atoms' volume. So small a cell can't hold a shallow, hydrogen-like state. A state with no unpaired electron is spin-restricted. Each method has its own state of each charge, which is the lowest that it found, except that one with a spread carrier has to be 0.7 eV lower to count, and one with a carrier trapped elsewhere 0.5 eV. Charges that weren't tried can be lower, as the film itself can trap further carriers. A bond is any contact within 0.45 Å of the covalent radii's sum that no third atom bridges at over 80°. Formation energies have the Fermi level at the method's own valence edge, and exchange atoms with tetragonal In and fcc Sr. They leave out what the glass itself gained, where undoing the defect shows a gain. If the In held all the change, its formal valence would be the charge plus 2. An atom's spin or share is that in its Voronoi cell.", "charges_tried": ["+1", "0", "−1"], "site": "3 of 6", "place_angstrom": [0.17, 8.72, 6.07], "bonds_of_the_Sr_that_was_there_in_r2scan": "O at 2.53, O at 2.56, O at 2.59, O at 2.64, O at 2.74, O at 2.86, O at 2.93 Å", "the_host_cells_atoms_by_number_of_bonds_in_r2scan": {"O": {"3": 5, "4": 50, "5": 7, "6": 1}, "Sr": {"6": 7, "7": 8, "8": 5, "9": 1}, "Ti": {"4": 3, "5": 11, "6": 7}}, "structure_before_relaxing_made_from_the_r2scan_host": {"lattice_angstrom": [[11.276, 0.061, 0.362], [0.058, 11.04, -0.125], [0.376, -0.13, 12.025]], "positions_angstrom": {"O1": [2.14, 9.88, 2.9], "O2": [3.63, 4.56, 11.23], "O3": [3.22, 4.97, 8.41], "O4": [2.1, 11.0, 0.43], "O5": [11.29, 9.67, 11.74], "O6": [5.73, 1.64, 10.66], "O7": [7.1, 1.14, 0.83], "O8": [6.98, 6.11, 3.68], "O9": [2.59, 9.4, 5.46], "O10": [4.28, 10.55, 9.58], "O11": [4.63, 5.08, 3.17], "O12": [5.54, 3.71, 0.81], "O13": [1.53, 6.75, 10.02], "O14": [5.35, 9.68, 12.7], "O15": [8.97, 7.04, 8.96], "O16": [0.37, 9.31, 8.55], "O17": [8.07, 4.92, 1.52], "O18": [10.39, 0.98, 8.86], "O19": [9.94, 7.05, 2.75], "O20": [-0.15, 11.78, 5.2], "O21": [0.63, 2.52, 0.6], "O22": [6.67, 8.73, 8.62], "O23": [0.37, 2.01, 3.26], "O24": [2.42, 8.28, 0.55], "O25": [10.29, 5.78, 11.93], "O26": [4.2, 2.72, 5.02], "O27": [6.93, 2.51, 6.36], "O28": [7.71, 4.92, 7.4], "O29": [10.54, 0.25, 1.98], "O30": [6.43, 3.23, 3.22], "O31": [10.13, 1.13, 11.49], "O32": [0.64, 5.27, 1.4], "O33": [10.93, 3.56, 9.68], "O34": [10.04, 6.41, 5.45], "O35": [6.11, 11.62, 7.82], "O36": [1.06, 6.45, 7.1], "O37": [7.2, 9.19, 2.48], "O38": [3.29, 2.39, 9.82], "O39": [5.06, 2.98, 8.04], "O40": [6.09, 7.84, 5.69], "O41": [0.86, 4.46, 4.18], "O42": [3.58, 0.94, 7.33], "O43": [8.44, 3.21, 11.34], "O44": [5.76, 6.49, 1.13], "O45": [10.09, 4.33, 3.09], "O46": [8.73, 1.11, 3.95], "O47": [5.36, 5.22, 5.94], "O48": [4.18, 8.35, 2.67], "O49": [6.08, 4.64, 9.6], "O50": [1.18, 0.4, 10.26], "O51": [10.3, 9.67, 4.11], "O52": [8.26, 2.51, 8.84], "O53": [4.23, 1.44, 2.59], "O54": [9.02, 9.31, 6.89], "O55": [5.28, 0.24, 5.3], "O56": [1.52, 2.73, 6.12], "O57": [1.11, 7.37, 3.73], "O58": [2.7, 3.57, 2.29], "O59": [9.91, 3.28, 6.23], "O60": [3.58, 7.83, 8.31], "O61": [3.52, 6.88, 4.87], "O62": [9.04, 9.82, 9.95], "O63": [7.53, 8.25, 11.92], "Sr64": [7.97, 4.18, 5.0], "Sr65": [3.69, 2.02, 12.33], "Sr66": [10.15, 5.21, 7.72], "Sr67": [8.67, 10.24, 0.58], "Sr68": [9.08, 2.47, 1.73], "Sr69": [6.44, 10.2, 10.55], "Sr70": [2.88, 4.71, 5.82], "Sr71": [5.87, 6.55, 7.92], "Sr72": [1.45, 1.84, 8.29], "Sr73": [8.78, 0.91, 6.92], "Sr74": [6.44, 11.49, 3.05], "Sr75": [0.22, 8.78, 1.76], "Sr76": [10.63, 7.65, 10.56], "Sr77": [1.16, 4.5, 11.0], "Sr78": [7.72, 5.71, 11.25], "Sr79": [2.66, 0.68, 4.68], "Sr80": [8.3, 8.18, 4.55], "Sr81": [3.26, 5.99, 1.32], "Sr82": [2.47, 9.2, 10.27], "Sr83": [4.75, 9.56, 6.96], "Ti84": [6.33, 5.07, 2.27], "Ti85": [11.11, 6.03, 4.12], "Ti86": [11.38, 2.72, 5.44], "Ti87": [0.38, 0.63, 0.08], "Ti88": [5.36, 6.47, 4.74], "Ti89": [2.29, 6.6, 8.41], "Ti90": [4.55, 3.09, 3.28], "Ti91": [6.87, 2.4, 11.86], "Ti92": [0.91, 3.57, 2.28], "Ti93": [6.06, 8.39, 1.34], "Ti94": [9.81, 5.61, 1.68], "Ti95": [2.75, 8.32, 4.05], "Ti96": [10.36, 0.39, 3.93], "Ti97": [4.26, 4.02, 9.63], "Ti98": [9.67, 2.36, 10.08], "Ti99": [4.56, 1.1, 8.98], "Ti100": [6.92, 3.5, 8.09], "Ti101": [8.45, 8.73, 8.5], "Ti102": [3.23, 9.59, 1.41], "Ti103": [5.26, 1.64, 6.4], "Ti104": [10.87, 10.64, 9.9], "In105": [0.17, 8.72, 6.07]}}, "gap_in_hse06_ev": 4.63, "gap_in_r2scan_ev": 3.29, "levels": [{"charges": "+1/0", "above_valence_edge_in_hse06_ev": 3.53, "below_conduction_edge_in_hse06_ev": 1.1, "above_valence_edge_in_r2scan_ev": 2.69}, {"charges": "0/−1", "above_valence_edge_in_hse06_ev": 2.75, "below_conduction_edge_in_hse06_ev": 1.88, "above_valence_edge_in_r2scan_ev": 2.1}, {"charges": "+1/−1", "above_valence_edge_in_hse06_ev": 3.14, "below_conduction_edge_in_hse06_ev": 1.49, "above_valence_edge_in_r2scan_ev": 2.4}], "vertical_levels": [{"from_charge": "0", "to_charge": "+1", "above_valence_edge_in_hse06_ev": 1.65, "below_conduction_edge_in_hse06_ev": 2.98}, {"from_charge": "0", "to_charge": "−1", "above_valence_edge_in_hse06_ev": 4.24, "below_conduction_edge_in_hse06_ev": 0.39}, {"from_charge": "−1", "to_charge": "0", "above_valence_edge_in_hse06_ev": 1.18, "below_conduction_edge_in_hse06_ev": 3.45}], "u_by_charge_in_hse06_ev": {"0": -0.78}, "states_in_hse06": [{"charge": "+1", "unpaired_electrons": 0, "lowest_of_the_charges_tried_at_fermi_levels": "below 3.14 eV", "formation_energy_in_r2scan_ev": 2.6, "correction_included_in_hse06_ev": 0.1, "bonds_of_the_added_In": "O at 2.06, O at 2.09, O at 2.09, O at 2.12 Å", "other_minima": [{"uncorrected_energy_over_this_in_hse06_ev": 0.11, "unpaired_electrons": 0}], "unpaired_electrons_tried_in_either_method": [0], "starts": {"HSE06": 2, "r²SCAN": 9}, "largest_force_ev_per_angstrom": 0.03, "relaxed_positions_of_atoms_that_moved_over_0.15_angstrom": {"O3": [3.01, 4.9, 8.39], "O9": [2.05, 9.32, 5.61], "O16": [0.52, 9.39, 8.64], "O22": [6.89, 8.83, 8.44], "O34": [9.98, 6.25, 5.38], "O36": [0.93, 6.76, 7.23], "O48": [4.03, 8.25, 2.76], "O51": [10.12, 9.76, 3.96], "O54": [9.58, 9.09, 6.97], "O57": [1.14, 7.25, 3.59], "O61": [3.5, 7.04, 5.06], "Sr71": [6.02, 6.61, 7.89], "Ti95": [2.54, 8.26, 4.13], "Ti101": [8.64, 8.69, 8.52], "Ti102": [3.25, 9.48, 1.53], "Ti104": [10.91, 10.75, 10.0], "In105": [0.38, 8.73, 6.66]}}, {"charge": "0", "unpaired_electrons": 1, "carriers": "on or beside the defect", "formation_energy_in_r2scan_ev": 5.29, "bonds_of_the_added_In": "O at 2.16, O at 2.21, O at 2.22 Å", "atoms_with_most_spin": [{"atom": "In105", "spin": 0.53}, {"atom": "O9", "spin": 0.1, "from_the_added_atom_angstrom": 2.2, "bonds": "Ti at 1.84, In at 2.22, Sr at 2.56, Sr at 2.75 Å"}], "other_minima": [{"uncorrected_energy_over_this_in_hse06_ev": 0.17, "unpaired_electrons": 1}], "unpaired_electrons_tried_in_either_method": [1], "starts": {"HSE06": 2, "r²SCAN": 12}, "largest_force_ev_per_angstrom": 0.028, "relaxed_positions_of_atoms_that_moved_over_0.15_angstrom": {"O3": [3.06, 4.87, 8.43], "O9": [2.43, 9.32, 5.59], "O34": [9.98, 6.25, 5.36], "O36": [1.05, 6.64, 7.18], "O46": [8.71, 1.31, 3.85], "O51": [10.03, 9.8, 3.84], "Ti96": [10.29, 0.49, 3.85], "In105": [0.51, 8.68, 6.52]}}, {"charge": "−1", "unpaired_electrons": 0, "carriers": "on or beside the defect", "lowest_of_the_charges_tried_at_fermi_levels": "above 3.14 eV", "formation_energy_in_r2scan_ev": 7.39, "correction_included_in_hse06_ev": 0.12, "bonds_of_the_added_In": "O at 2.44, O at 2.47 Å", "unpaired_electrons_tried_in_either_method": [0, 2], "starts": {"HSE06": 1, "r²SCAN": 16}, "largest_force_ev_per_angstrom": 0.024, "relaxed_positions_of_atoms_that_moved_over_0.15_angstrom": {"O3": [3.48, 5.1, 8.48], "O9": [3.0, 9.47, 5.33], "O20": [-0.32, 11.81, 5.13], "O34": [9.99, 6.29, 5.37], "O36": [1.17, 6.09, 7.17], "O46": [8.69, 1.31, 3.81], "O51": [9.98, 9.78, 3.87], "O55": [5.45, 0.29, 5.33], "Ti96": [10.25, 0.47, 3.86], "In105": [0.08, 9.0, 6.25]}}]}